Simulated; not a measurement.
{"material": "amorphous SiO₂/largely crystalline HfO₂ with an oxide layer of 75% Pm and 25% Mg", "family": "dipole layers between amorphous silica and largely crystalline hafnia", "design": {"dopant": "Pm", "codopant": "Mg", "share": 25}, "added_cations_1e14_per_cm2": {"Mg": 1.81, "Pm": 5.44}, "method": "Learned potentials made this structure. NEP89 quenched the two films, and PET-MAD relaxed them, and then, with every mass set to 25 u, melted the middle of the stack at 5000 K, held it at 3200 K for 4.5 ps, cooled it to 1400 K in 9 ps and then to 100 K, and relaxed it. r²SCAN in our DFT code at 500 eV (PAW, Γ point, dipole correction) then relaxed it for up to 12 steps, towards 0.12 eV/Å. Atoms tagged 0 stayed where the potentials put them, and those tagged 2 moved as one body. The undoped stacks' and crystalline oxides' values were calculated beforehand in our DFT code, with the same PAW files. A threshold shift is the vacuum step of a blank, which is the same stack with a layer of HfO₂, less this stack's. The learned potential is poor for open 4f shells, so it melted La in place of Pm, and only the DFT relaxation tells the two apart. There Pm is trivalent, with its 4f electrons held in the core, so their levels are left out of the gap.", "check_against_measurements": "This method missed its check: for six elements, differences between mean shifts were 0.32 V off, where 0.25 was allowed and predicting no change gives 0.44. That supports a large change's direction, and not its size. The other quantities are unchecked. No measured shift was compared for Pm.", "limits": "There is no silicon channel, gate metal or fixed charge, and the layer was put at the interface by hand. The potentials have no explicit long-range electrostatics. PET-MAD's energies favour large dipoles more than r²SCAN's do, so it probably exaggerates differences between layers. The slab's free faces can set its gap. The melt's height is fixed by an assumed volume for each oxide, which the added thickness mostly repeats.", "note": "This is one small glass. Its step scatters from glass to glass by 0.6 to 1.2 V, depending on the layer, so only the mean of many is a prediction. A state's shares are as our DFT code divides it among the atoms, and another division would give other shares.", "caution": "Some of these results are doubtful; see the notes after them.", "zero_of_the_shifts": "The blank only adds HfO₂ to HfO₂, which should shift nothing, yet its vacuum step lies 0.26 ± 0.05 V from that of the stack with no layer, for an unknown cause. So the zero of these shifts is unsure by about that much, and those from the blank were mostly more negative than the measured ones.", "threshold_shift_of_all_cells_V": {"mean": -0.619, "standard_error": 0.078, "cells": 128, "mean_from_the_stack_with_no_layer": -0.355}, "r2SCAN": {"vacuum_step_hafnia_less_silica_eV": 0.479, "slab_gap_eV": 2.572, "highest_filled_state_shares": {"O": 0.95, "Si": 0.02, "Hf": 0.03, "Mg": 0.01, "Pm": 0.0}, "lowest_empty_state_shares": {"O": 0.49, "Si": 0.06, "Hf": 0.0, "Mg": 0.0, "Pm": 0.45}, "threshold_shift_V": -2.478, "largest_force_left_eV_per_angstrom": 0.116, "dopants": {"Mg": {"effective_coordination_number": 3.89, "oxygen_bond_angstrom": 2.017, "share_of_its_oxygens_on_Si": 0.44, "share_of_its_oxygens_on_Hf": 0.56}, "Pm": {"effective_coordination_number": 4.66, "oxygen_bond_angstrom": 2.333, "share_of_its_oxygens_on_Si": 0.58, "share_of_its_oxygens_on_Hf": 0.5}}, "Si_O_Si_bridges": 40, "oxygens_on_one_Si": 16, "O_O_bonds": 0}, "HSE06_on_that_structure": {"vacuum_step_hafnia_less_silica_eV": 0.437, "slab_gap_eV": 3.612}, "structure_from_the_learned_potentials": {"cell_angstrom": [10.5, 10.5, 29.0], "elements": "O O O O Si O O Si O O O Si O O Si O O Si O O O O O O O O O O Si O Si O Si O O Si O Si O O O O Si O Si O O Si O O Si Si Si O O Si O O O O O Si Si O Si Si O Si Si Si O O O O O O O O O O O Hf Hf O Hf Hf O O O O O O O O O O O O O Hf O Hf O Hf O O O Hf O O O O Hf O O O O O Hf O Hf O Hf Hf Hf Hf Hf Hf Hf Hf O O O Hf Hf O O Hf O O O Hf O Hf Mg Pm O O O O Pm O Mg O Pm O O O O Pm O Pm Pm", "tags": "1011110101001111001100110100100110001000100101010101011100000001010010011121111122212121112221212222221212111222111122121121111121221222222211121111111111111111111", "positions_angstrom": [[4.528, 1.558, 10.248], [8.316, 8.392, 5.399], [5.132, 3.693, 11.491], [0.921, 10.011, 12.606], [4.638, 2.121, 11.875], [9.909, 4.299, 14.305], [6.318, 6.711, 5.22], [10.124, 2.4, 10.728], [1.421, 1.264, 5.474], [5.934, 8.789, 13.026], [6.534, 1.057, 5.899], [5.37, 5.598, 5.912], [4.036, 9.476, 10.135], [4.449, 5.309, 9.604], [8.819, 7.465, 10.856], [0.92, 1.848, 9.909], [9.181, 1.003, 5.54], [1.27, 0.757, 8.771], [7.673, 7.083, 11.925], [8.923, 1.346, 10.933], [0.269, 9.429, 5.675], [5.67, 9.144, 5.707], [8.733, 1.87, 13.906], [3.093, 7.499, 8.793], [2.613, 5.385, 7.515], [4.415, 9.26, 17.934], [7.86, 4.992, 8.076], [8.038, 2.604, 7.257], [4.354, 5.146, 11.24], [3.978, 0.631, 5.675], [2.709, 4.539, 6.131], [9.228, 6.154, 10.011], [2.656, 8.681, 9.82], [3.137, 3.019, 6.428], [5.168, 0.045, 7.972], [8.206, 8.943, 8.299], [1.494, 9.751, 9.357], [0.126, 0.5, 6.058], [1.202, 4.577, 5.539], [2.591, 0.856, 7.844], [6.106, 1.568, 12.353], [9.595, 8.329, 7.721], [6.825, 8.054, 5.982], [5.187, 6.332, 11.975], [2.78, 1.459, 6.343], [6.714, 6.614, 14.253], [8.992, 4.563, 5.737], [9.785, 2.047, 18.225], [10.44, 6.802, 5.746], [1.792, 7.472, 19.447], [10.389, 5.257, 6.219], [1.019, 8.458, 12.313], [3.793, 6.082, 8.356], [9.998, 7.952, 11.822], [9.343, 3.559, 9.768], [6.261, 7.217, 12.831], [3.939, 5.173, 5.243], [8.042, 10.459, 7.734], [7.034, 8.044, 7.61], [0.086, 0.824, 7.67], [4.993, 6.322, 7.313], [9.786, 8.22, 6.105], [7.77, 4.099, 6.727], [8.322, 8.667, 9.887], [9.235, 4.966, 8.946], [5.046, 0.094, 9.61], [6.305, 4.276, 6.068], [5.329, 0.082, 6.349], [10.057, 2.761, 13.76], [7.97, 1.132, 6.622], [10.423, 5.112, 7.854], [2.066, 8.013, 11.141], [8.965, 0.857, 17.358], [4.584, 3.794, 20.202], [5.745, 7.094, 23.725], [9.515, 7.39, 20.15], [2.162, 4.929, 17.917], [9.906, 8.488, 15.013], [1.814, 10.056, 19.714], [9.03, 5.985, 16.8], [8.508, 1.842, 21.963], [1.788, 8.839, 23.352], [4.374, 0.091, 22.252], [3.717, 4.433, 15.083], [9.621, 3.592, 22.252], [3.569, 5.564, 16.621], [5.786, 5.337, 21.769], [5.393, 0.704, 16.269], [9.101, 2.547, 19.563], [4.244, 6.965, 20.164], [8.187, 7.088, 23.778], [2.935, 0.09, 23.776], [3.259, 5.341, 21.964], [7.625, 10.091, 15.212], [0.494, 7.092, 23.724], [3.497, 1.905, 18.272], [5.745, 3.59, 23.727], [0.537, 8.838, 21.767], [2.936, 3.59, 23.78], [1.787, 5.34, 23.352], [8.186, 0.09, 23.776], [7.04, 8.839, 23.353], [8.413, 8.502, 18.066], [1.788, 1.838, 23.352], [0.522, 8.97, 17.262], [0.536, 5.341, 21.766], [9.408, 10.163, 20.121], [3.444, 8.772, 19.577], [3.348, 7.442, 16.024], [3.258, 1.842, 21.963], [8.51, 8.84, 21.963], [8.507, 5.341, 21.962], [8.489, 6.228, 18.778], [10.39, 5.296, 18.976], [1.856, 3.506, 20.284], [5.201, 5.535, 17.634], [8.186, 3.592, 23.779], [5.786, 1.832, 21.77], [5.591, 5.359, 19.584], [0.535, 1.831, 21.768], [0.213, 4.855, 17.034], [6.453, 2.26, 18.113], [7.038, 1.838, 23.354], [7.632, 9.021, 19.961], [1.508, 8.2, 15.479], [1.723, 5.348, 19.889], [2.286, 1.64, 19.732], [9.072, 9.543, 16.524], [4.373, 3.591, 22.256], [5.077, 0.778, 18.289], [2.936, 7.09, 23.777], [5.786, 8.838, 21.769], [4.127, 0.152, 20.187], [9.624, 0.091, 22.251], [7.038, 5.34, 23.354], [3.258, 8.84, 21.962], [0.495, 3.592, 23.722], [4.373, 7.092, 22.253], [5.746, 0.091, 23.725], [0.494, 0.09, 23.724], [0.8, 1.607, 18.423], [0.286, 8.888, 19.321], [6.868, 7.183, 19.628], [9.624, 7.091, 22.25], [7.257, 2.116, 19.934], [9.037, 6.45, 14.426], [0.96, 2.216, 14.318], [10.477, 3.091, 12.127], [6.682, 0.129, 19.551], [9.699, 3.164, 16.991], [7.222, 2.08, 16.09], [6.57, 0.111, 10.102], [2.047, 0.702, 13.67], [7.444, 4.679, 19.301], [7.022, 2.336, 10.142], [1.132, 6.011, 15.674], [3.369, 1.919, 12.769], [1.358, 7.453, 13.543], [2.636, 9.754, 14.92], [4.895, 9.178, 15.457], [2.857, 5.044, 11.702], [7.78, 10.437, 12.851], [2.031, 4.483, 13.69]]}, "structure_after_r2SCAN": {"cell_angstrom": [10.5, 10.5, 29.0], "elements": "O O O O Si O O Si O O O Si O O Si O O Si O O O O O O O O O O Si O Si O Si O O Si O Si O O O O Si O Si O O Si O O Si Si Si O O Si O O O O O Si Si O Si Si O Si Si Si O O O O O O O O O O O Hf Hf O Hf Hf O O O O O O O O O O O O O Hf O Hf O Hf O O O Hf O O O O Hf O O O O O Hf O Hf O Hf Hf Hf Hf Hf Hf Hf Hf O O O Hf Hf O O Hf O O O Hf O Hf Mg Pm O O O O Pm O Mg O Pm O O O O Pm O Pm Pm", "tags": "1011110101001111001100110100100110001000100101010101011100000001010010011121111122212121112221212222221212111222111122121121111121221222222211121111111111111111111", "positions_angstrom": [[4.613, 1.603, 10.195], [8.316, 8.392, 5.399], [5.214, 3.709, 11.444], [1.024, 9.997, 12.526], [4.682, 2.153, 11.834], [9.905, 4.344, 14.164], [6.318, 6.711, 5.22], [10.1, 2.388, 10.684], [1.421, 1.264, 5.474], [5.966, 8.79, 13.034], [6.534, 1.057, 5.899], [5.37, 5.598, 5.912], [4.024, 9.521, 10.128], [4.45, 5.325, 9.598], [8.842, 7.47, 10.853], [0.912, 1.868, 9.876], [9.181, 1.003, 5.54], [1.27, 0.757, 8.771], [7.716, 7.104, 11.942], [8.925, 1.311, 10.915], [0.269, 9.429, 5.675], [5.67, 9.144, 5.707], [8.743, 1.9, 13.79], [3.136, 7.538, 8.723], [2.613, 5.385, 7.515], [4.481, 9.271, 17.719], [7.86, 4.992, 8.076], [8.038, 2.604, 7.257], [4.383, 5.147, 11.236], [3.978, 0.631, 5.675], [2.709, 4.539, 6.131], [9.228, 6.14, 10.017], [2.674, 8.688, 9.773], [3.137, 3.019, 6.428], [5.168, 0.045, 7.972], [8.206, 8.943, 8.299], [1.494, 9.748, 9.329], [0.126, 0.5, 6.058], [1.202, 4.577, 5.539], [2.591, 0.856, 7.844], [6.155, 1.582, 12.3], [9.595, 8.329, 7.721], [6.825, 8.054, 5.982], [5.218, 6.353, 11.938], [2.78, 1.459, 6.343], [6.722, 6.566, 14.223], [8.992, 4.563, 5.737], [9.84, 2.026, 18.038], [10.44, 6.802, 5.746], [1.868, 7.483, 19.254], [10.389, 5.257, 6.219], [1.074, 8.441, 12.241], [3.793, 6.082, 8.356], [10.047, 7.986, 11.744], [9.279, 3.527, 9.729], [6.285, 7.217, 12.824], [3.939, 5.173, 5.243], [8.042, 10.459, 7.734], [7.034, 8.044, 7.61], [0.086, 0.824, 7.67], [4.993, 6.322, 7.313], [9.786, 8.22, 6.105], [7.77, 4.099, 6.727], [8.314, 8.653, 9.878], [9.235, 4.966, 8.946], [5.07, 0.105, 9.605], [6.305, 4.276, 6.068], [5.329, 0.082, 6.349], [10.062, 2.798, 13.666], [7.97, 1.132, 6.622], [10.423, 5.112, 7.854], [2.089, 7.96, 11.053], [9.078, 0.786, 17.19], [4.63, 3.818, 19.996], [5.816, 7.121, 23.522], [9.576, 7.406, 19.963], [2.198, 4.886, 17.753], [9.922, 8.37, 14.854], [1.876, 10.095, 19.505], [9.091, 5.949, 16.642], [8.579, 1.87, 21.76], [1.859, 8.866, 23.148], [4.445, 0.118, 22.049], [3.685, 4.442, 14.855], [9.692, 3.62, 22.049], [3.575, 5.52, 16.433], [5.857, 5.364, 21.566], [5.463, 0.696, 16.042], [9.142, 2.53, 19.36], [4.317, 7.005, 19.963], [8.258, 7.116, 23.574], [3.006, 0.117, 23.573], [3.33, 5.368, 21.761], [7.741, 10.126, 15.036], [0.565, 7.119, 23.52], [3.561, 1.94, 18.044], [5.816, 3.617, 23.524], [0.608, 8.866, 21.563], [3.006, 3.617, 23.576], [1.858, 5.367, 23.148], [8.257, 0.117, 23.572], [7.111, 8.866, 23.15], [8.415, 8.448, 17.862], [1.859, 1.865, 23.148], [0.568, 8.951, 17.09], [0.607, 5.368, 21.562], [9.466, 10.168, 19.907], [3.517, 8.8, 19.378], [3.382, 7.425, 15.898], [3.329, 1.869, 21.76], [8.581, 8.867, 21.759], [8.578, 5.368, 21.758], [8.552, 6.218, 18.62], [10.441, 5.271, 18.812], [1.918, 3.513, 20.137], [5.193, 5.574, 17.452], [8.257, 3.619, 23.576], [5.857, 1.859, 21.566], [5.646, 5.381, 19.383], [0.606, 1.858, 21.564], [0.258, 4.781, 16.902], [6.523, 2.264, 17.909], [7.109, 1.866, 23.15], [7.675, 9.023, 19.782], [1.552, 8.142, 15.358], [1.812, 5.344, 19.724], [2.381, 1.672, 19.527], [9.149, 9.464, 16.372], [4.444, 3.618, 22.052], [5.143, 0.823, 18.06], [3.006, 7.117, 23.574], [5.857, 8.865, 21.566], [4.195, 0.187, 19.969], [9.695, 0.118, 22.047], [7.109, 5.367, 23.15], [3.329, 8.867, 21.759], [0.566, 3.619, 23.518], [4.444, 7.119, 22.049], [5.817, 0.118, 23.522], [0.565, 0.118, 23.52], [0.886, 1.708, 18.21], [0.371, 8.894, 19.178], [6.935, 7.172, 19.48], [9.695, 7.118, 22.047], [7.301, 2.131, 19.736], [8.973, 6.39, 14.423], [0.986, 2.289, 14.208], [10.478, 3.122, 12.041], [6.74, 0.12, 19.324], [9.667, 3.128, 16.784], [7.393, 1.906, 15.941], [6.593, 0.08, 10.094], [2.081, 0.729, 13.627], [7.486, 4.675, 19.091], [7.036, 2.284, 10.206], [1.201, 5.941, 15.535], [3.405, 1.893, 12.683], [1.438, 7.403, 13.428], [2.668, 9.725, 14.82], [4.828, 9.182, 15.364], [2.891, 4.988, 11.681], [7.733, 10.46, 12.797], [1.941, 4.547, 13.608]]}, "notes_on_the_results": {"known_limit": "Where our DFT code holds a lanthanide's 4f shell in the core, it uses pslibrary's PAW files with an added f projector. That projector was set by agreement with VASP, so a repeat in VASP isn't wholly independent. "}, "run_times": ["melt and quench of 2 cells with the learned potential PET-MAD, 64 runs (163 atoms): 2,687 to 6,973 s each on 4 vCPUs (AMD EPYC, Intel Xeon).", "r²SCAN relaxation in our DFT code, 128 runs (163 atoms): 160 to 1,145 s each on 16 vCPUs (AMD EPYC, Intel Xeon).", "HSE06 single point in our DFT code, 4 runs (163 atoms): 549 to 961 s each on 16 vCPUs (AMD EPYC, Intel Xeon)."]}